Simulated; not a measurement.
{"formula": "CdZnAsI", "space_group": "R3m", "property": "effective masses", "method": {"name": "r²SCAN+rVV10 without spin–orbit coupling or phonons, as the bare bands' conductivity masses, averaged over each edge's carriers at 300 K", "program": "The DFT code and BoltzTraP2 26.3.1", "known_error": "In our tests against HSE06 with spin–orbit coupling, r²SCAN's mean masses were 8% off for the electrons of 12 semiconductors and 13% off for the holes of nine, which were mostly too light."}, "notes": ["A carrier's mass is the harmonic mean over directions.", "The distance to the next band is the least at one k-point, among the states within 0.1 eV of the edge.", "Spin–orbit coupling on its heavy atoms can change the masses markedly.", "Spin–orbit coupling splits a degenerate valence top, and can make the holes' density-of-states mass lighter."], "caution": "The crystal's structure or ground state is in some doubt; see the notes after the results.", "values": {"electron_mass_mₑ": 0.14, "electron_masses_by_direction_mₑ": {"in the ab plane": 0.13, "along c": 0.17}, "electron_density_of_states_mass_mₑ": 0.13, "effective_density_of_conduction_states_at_300_K_per_cm3": 1.2e+18, "conduction_bottom_at": "Γ", "distance_to_the_next_conduction_band_eV": 1.07, "hole_mass_mₑ": 0.5, "hole_masses_by_direction_mₑ": {"in the ab plane": 0.34, "along c": 28}, "hole_density_of_states_mass_mₑ": 1.7, "effective_density_of_valence_states_at_300_K_per_cm3": 5.6e+19, "valence_top_at": "Γ", "distance_to_the_next_valence_band_eV": 0.0}, "structure": {"cell": {"a": 4.199, "c": 22.648}, "sites": [["Cd", "3a", 0, 0, 0], ["Zn", "3a", 0, 0, 0.2205], ["As", "3a", 0, 0, 0.8878], ["I", "3a", 0, 0, 0.4074]], "relaxed_in": "r²SCAN+rVV10", "starting_structure": "a calculated one from the Alexandria database"}, "ground_state": {"method": "r²SCAN+rVV10", "program": "dft", "energy_above_hull_meV_per_atom": 49, "magnetic_order": "none"}, "notes_on_the_results": {"notes": ["Two bands meet at the valence top, to within 5 meV.", "The remaining notes are on the crystal's structure and ground state.", "The crystal's relaxation moved far from the starting structure.", "The crystal's relaxation began in space group Cm with 4 atoms in the primitive cell, and ended within 0.03 Å of the higher symmetry of space group R3m.", "At its size, the gap in r²SCAN+rVV10 is typically 20 to 40% too narrow, by our tests, and can be under half the real one."]}, "run_times": {"this_property": ["r²SCAN+rVV10 single point with band energies, 3 runs (4 atoms, 200 k-points): from 31 s (bands at 141 k-points) to 34 s (bands at 257 k-points) on 4 vCPUs (Intel Xeon), summing to 97 s.", "r²SCAN+rVV10 single point with band energies, 2 runs (4 atoms, 200 k-points, bands at 320 k-points): 9 to 17 s each on 16 vCPUs (Intel Xeon).", "BoltzTraP2, band interpolation and Boltzmann transport (4 atoms, 3 bands, 622 irreducible k-points): 9 s on 4 vCPUs (Intel Xeon).", "Together these used 14 vCPU-minutes."]}}